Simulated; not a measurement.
{"formula": "Sc5AlSb2", "space_group": "I4/mcm", "property": "electric field gradients and quadrupole couplings", "method": {"name": "r²SCAN", "program": "dft", "known_error": "In our tests on 74 crystals, none a known magnet or with a U, 83 quadrupole couplings lay typically 10% from the measured ones, but small ones can be far off, and in four salts with nearly degenerate d orbitals Fe's Mössbauer splittings were mostly 1.6 to 3 times too large."}, "notes": ["The gradients are for atoms at rest. Vzz is the tensor's principal value of largest size. A coupling is the size of eQVzz/h, for the isotope's tabulated quadrupole moment Q (Stone, IAEA, INDC(NDS)-0833, 2021). A site's number counts its element's sites in the structure's order.", "Spin–orbit coupling is left out, which can move the gradients at and beside Sb. In our tests it moved some heavy elements' by next to nothing, and Bi's in Bi₂Se₃ by over half.", "The gradients are those of the magnetic state, whose order, uneven filling of the orbitals or slight distortion can give a site a gradient or an asymmetry that the structure's symmetry forbids. Where it makes a site's atoms differ, the largest is given. An NQR line leaves out the hyperfine field of that order, which would split it.", "The remaining notes are on the crystal's structure and ground state.", "r²SCAN can give a metal moments that are too large, or that the real one lacks, and can choose the wrong order."], "caution": "Some of these results are doubtful; see the notes after them.", "structure": {"cell": {"a": 11.205, "c": 5.677}, "sites": [["Sc", "4b", 0, 0.5, 0.25], ["Sc", "16k", 0.0781, 0.2148, 0], ["Al", "4a", 0, 0, 0.25], ["Sb", "8h", 0.161, 0.661, 0]], "relaxed_in": "r²SCAN", "starting_structure": "a guess, made by putting other elements into another crystal's structure, and relaxing or resizing it with learned potentials"}, "values": {"sites": {"Sc1": {"Vzz_1e21_V_per_m2": 0.3, "asymmetry": 0.0, "isotope": "45Sc", "quadrupole_coupling_size_MHz": 1.58, "highest_NQR_line_MHz": 0.339}, "Sc2": {"Vzz_1e21_V_per_m2": -1.52, "asymmetry": 0.03, "isotope": "45Sc", "quadrupole_coupling_size_MHz": 8.07, "highest_NQR_line_MHz": 1.73}, "Al": {"Vzz_1e21_V_per_m2": 1.89, "asymmetry": 0.0, "isotope": "27Al", "quadrupole_coupling_size_MHz": 6.71, "highest_NQR_line_MHz": 2.01}, "Sb": {"Vzz_1e21_V_per_m2": -11.3, "asymmetry": 0.87, "Vzz_axis": "at right angles to c", "isotope": "121Sb", "quadrupole_coupling_size_MHz": 148, "highest_NQR_line_MHz": 40.0}}}, "ground_state": {"method": "r²SCAN", "program": "dft", "energy_above_hull_meV_per_atom": 0, "magnetic_order": "ferromagnetic"}, "notes_on_the_results": {"notes": ["By Löwdin's projections, Sb's p orbital along the axis of Vzz holds 1.38 electrons, and the two across it 1.34 each on average. These counts move charge from anions to cations, so they compare only between sites with like neighbours, and to about 0.03 electron. In our tests an imbalance of under 0.2 electron followed the gradient poorly.", "At Sc1, Sc2 and Al, a coarser mesh of k-points may change the gradient by up to a quarter, or by 0.04 × 10²¹ V/m² where it is small.", "Where the asymmetry is near 1, Vzz's sign and axis say little."]}, "run_times": {"this_property": ["r²SCAN single point with electric field gradients, 2 runs (16 atoms, spin-polarised): 46 s (320 k-points) and 2.2 min (648 k-points) on 16 vCPUs (Intel Xeon).", "r²SCAN single point (16 atoms, 320 k-points, spin-polarised): 69 s on 16 vCPUs (Intel Xeon).", "Together these used 67 vCPU-minutes."]}}